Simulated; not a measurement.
{"formula": "Ba3SrBiO6", "space_group": "R-3", "property": "surface energy and band edges", "of": {"face": "(1 1 -2 0)", "termination": "Ba2O, with O at 0.18 Å beneath it as cut"}, "method": {"name": "r²SCAN on a slab, with HSE06 for the band edges that are marked so", "program": "dft", "known_error": "In our tests on ten faces, ionisation energies were on average 0.4 eV off in HSE06 and 0.8 in r²SCAN, and up to 1.1 and 1.7 too low (MgO), and seven faces' affinities 0.3 and 0.4 eV off on average, and up to 0.9 and 1.2; the surface energy is untested."}, "notes": ["The cut breaks 20.8 Ba–O (2.57 to 3.12 Å) bonds per nm², for the two new faces together.", "The slab is bare and stoichiometric. A learned potential (PET-OMat) chose its cut and starting positions, from which r²SCAN relaxed it, with its middle held. A reconstruction may have been missed."], "caution": "Some of these results are doubtful; see the notes after them.", "values": {"surface_energy_J_per_m2": 0.65, "ionisation_energy_eV": 2.32, "electron_affinity_eV": 1.55, "ionisation_energy_hse06_eV": 2.68, "electron_affinity_hse06_eV": 1.25, "gap_at_face_eV": 0.77, "tensile_surface_stress_averaged_over_directions_N_per_m": 0.1, "outer_atoms_move_out_from_slab_middle_A": {"O": -0.18, "Ba": -0.23}}, "structure": {"cell": {"a": 10.605, "c": 12.554}, "sites": [["Ba", "18f", 0.0043, 0.3608, 0.2489], ["Sr", "6c", 0, 0, 0.2524], ["Bi", "3a", 0, 0, 0], ["Bi", "3b", 0, 0, 0.5], ["O", "18f", 0.0183, 0.1858, 0.3837], ["O", "18f", 0.0273, 0.8525, 0.899]], "relaxed_in": "r²SCAN", "starting_structure": "a guess, made by putting other elements into another crystal's structure, and relaxing or resizing it with learned potentials", "slab": {"atoms": 66, "thickness_A": 15.9, "surface_cell": {"a": 7.42, "b": 10.37, "gamma": 91.8}}}, "ground_state": {"method": "r²SCAN", "program": "dft", "energy_above_hull_meV_per_atom": 7, "magnetic_order": "none"}, "notes_on_the_results": {"notes": ["The surface stress isn't converged with thickness: a thinner slab gives -0.1 N/m.", "The values leave out spin–orbit coupling, which takes the crystal's gap from 0.77 to 0.77 eV, and can move both band edges.", "The remaining notes are on the crystal's structure and ground state.", "At its size, the gap in r²SCAN is typically 20 to 40% too narrow, by our tests, and can be under half the real one."]}, "run_times": {"this_property": ["The learned potential PET-OMat, first guess at the structure, which DFT may not use (22 atoms): 7 s on 4 vCPUs (AMD EPYC).", "The learned potential PET-OMat, screening and relaxations of candidate slabs, 4 runs (at most 128 atoms): from 81 s (1 face) to 9.6 min (14 faces) on 16 vCPUs, summing to 16 min.", "r²SCAN relaxation in a fixed cell, 6 runs (cell with vacuum): from 46 s (66 atoms, 9 k-points, 8 steps) to 5.0 min (132 atoms, 6 k-points, 9 steps) on 16 vCPUs, summing to 13 min.", "r²SCAN single point, 22 runs: from 13 s (22 atoms, 84 k-points) to 6.9 min (66 atoms, 48 k-points, cell with vacuum) on 16 vCPUs, summing to 47 min.", "r²SCAN single point (22 atoms, 80 k-points): 62 s on 4 vCPUs (Intel Xeon).", "r²SCAN single point with band energies, 3 runs (bands at 17 k-points, cell with vacuum): from 98 s (66 atoms, 12 k-points) to 5.6 min (132 atoms, 8 k-points) on 16 vCPUs (Intel Xeon), summing to 9.5 min.", "r²SCAN single point with band energies (22 atoms, 54 k-points, bands at 1 k-point): 23 s on 4 vCPUs (Intel Xeon).", "HSE06 single point, 4 runs: from 54 s (22 atoms, 54 k-points) to 15 min (88 atoms, 6 k-points, cell with vacuum) on 16 vCPUs, summing to 23 min.", "Together these used 29 vCPU-hours.", "These runs were for 7 cuts of its faces together."]}}